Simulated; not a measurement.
{"film": "amorphous In–Ga–Zn oxide (In:Ga:Zn = 3:2:1)", "defect": "one added H", "series": "Added H atoms in amorphous In–Ga–Zn oxide (In:Ga:Zn = 3:2:1), from site to site", "method": "Plane-wave PAW DFT in our DFT code, at the one k-point (¼, ¼, ¼) and at the film's own fixed lattice. r²SCAN found the structures, with the middle of a smooth cutoff at 330 eV in the searches and then at 540 eV. HSE06, DD-PBE0 and HISS are single points at those structures, at 510 eV. DD-PBE0 has 1/ε∞ = 0.267 of exact exchange, by the film's calculated ε∞, and HISS is a double range-separated hybrid. An even number of electrons was relaxed without spin, and then tested for a lower magnetic state in r²SCAN, but in the hybrids only at saddles with a narrow gap. \"HSE06, relaxed\" is no single point, but has each structure converged again in HSE06. At each charge DFT relaxed starting structures about the site, and for a full shell that stayed there a learned potential proposed more. The lowest form at the site was taken, which needn't be the lowest in the cell. Where hops were searched, it then settled, step by step, into any lower minimum that it reaches with its electrons kept, either over less than 0.2 eV or, if that minimum is no hop away, by a way no higher than its lowest hop. Values are for the settled form unless they say otherwise. H was searched throughout one sphere, of radius 3.5 Å about an O, so its forms lie at different places. At +1 it's a hydroxyl. At −1 it was searched as H⁻ on metal, and separately as a hydroxyl beside two electrons that metals trap within 4.2 Å of the H, and a level takes the lower of those in each method unless it says otherwise. That second search mostly began by drawing two metals together as the O between them made way. It had no learned potential, hops or settling, so how fast its form arises is unknown, and charge 0 wasn't started from it. A hop moves an O or H by over 1.5 Å to another site, or changes what an H is bonded to. It keeps any trapped electrons at every minimum and saddle on its way, and in r²SCAN has a barrier back of at least 0.15 eV. Its barrier is r²SCAN's highest saddle over the start, with no zero-point energy or correction for images. Where it has several, those within 0.1 eV of that one were tested too, and some lower ones, as where its prefactor is large. Its rate adds the waiting time over any of them that lengthens the wait by a quarter or more in some method. An untested one may still be the slowest. A rate is along that one way, and counts no time in any minimum but the start. A hop's end may fall further. A single hop may be undone, so these aren't the activation energies of diffusion. Climbing-image nudged elastic bands (NEBs) ran towards the likeliest neighbouring minima. A saddle was sought at each hump, and any that converged was relaxed down both sides, until saddles, or NEBs with no hump, joined the two ends, or a few rounds had run. The lowest hops found are given, with each sort of end in turn. Rates are from harmonic transition-state theory with quantum modes and no thermal expansion, times Skodje and Truhlar's tunnelling factor for a parabolic barrier. A prefactor is one saddle's rate divided by exp(−barrier/kT), so it includes the zero-point energy, which the barrier leaves out. Every method's rate has r²SCAN's prefactor, in which any other mode within 15 cm⁻¹ of zero counts as 15. The modes are the whole cell's, at the lower cutoff. Structures and charges are r²SCAN's. In, Ga and Zn count as bonded to O within 2.65, 2.35 and 2.5 Å, and to H within 2.45, 2.2 and 2.25. A bond to O is broken or made if it passes that by 0.15 Å on both sides. Coordinates are in Å from the O, the vacant site, the H or the middle of two H.", "film's_making": "The film is modelled by 8 cubic, periodic and stoichiometric cells of 174 atoms, with no surface and no hydrogen of their own. A learned potential cooled each from a melt, at 10 K/ps from 1,900 to 700 K, at no pressure. r²SCAN relaxed the cells to zero pressure, though a cube keeps a shear stress of about 1 GPa, and aged them: it put a vacancy (neutral, and +2) or a proton at each O, or a hydride beside each metal atom, relaxed, undid that and relaxed again, and kept any form that was over 0.04 eV lower with no O–O or metal–metal bond. A wider search can still find lower ones. A sputtered or ALD film isn't made so, and its structure may differ.", "known_errors": "At 34 sites r²SCAN's search was repeated with twice the effort and another seed. Of their 50 lowest barriers, 37 stayed within 0.05 eV. The rest moved by a median of 24%, and three several-fold, mostly as the defect began in another form. At the full cutoff and with opposite finite differences, 12 hops' r²SCAN prefactors moved by 0.08 of a decade (root mean square; 20%), but the harmonic approximation itself wasn't tested. Converged again in cells eight times as large, in r²SCAN at the lower cutoff, 61 barriers moved by 0.10 eV (root mean square; 12% of their mean), and most where the defect rearranges the film widely. Nine more had saddles whose filled level lay over r²SCAN's conduction edge or within 0.3 eV of it, and at least four of those ionised. Even with their electrons kept at the defect, the nine fell by 25% on average (17% in HSE06 at those structures), and two by over 75%. At the same structures, 31 r²SCAN barriers differed in VASP by 0.05 eV (root mean square; 6%). Against the RPA at the same structures, 36 barriers of defects with H were on average 12% lower in r²SCAN, and 7 to 8% in HSE06 and DD-PBE0, while HISS's scattered by 12%. For 24 of bare vacancies, the root mean square difference was 5% in HSE06 and DD-PBE0, 10% in r²SCAN and 14% in HISS. ", "lab_check": "We found no measurement of single hops in a film, or of H⁻'s, so only H⁺'s long-range diffusion was tested. For H⁺ in crystalline In₂O₃, HSE06's diffusivity at 450 °C was 6 times the measured one, within our bar of 30 times, but its activation energy was 44% (0.21 eV) too high, which misses our bar of 25%. In amorphous InGaZnO₄, HSE06's diffusivity (a geometric mean of eight cells) was off from four measured ones by a factor of 12 (from the logarithms' root mean square), within the bar of 30, being about 12 times too low at 100 °C and 19 times too high at 400. Its activation energy was 54% (0.44 eV) over the slope through those four, which misses the bar of 25%, and the other methods' were 46 to 68% over. The search was widened after the first comparison, in which HSE06 had a factor of 14 and 61%. The four are from one study, by way of a later paper's figure, of films rich in H whose ratio we took to be 1:1:1, and don't lie on one line: deuterium's slope up to 200 °C is 0.89 eV, and H's from 300 °C is 1.29. In crystalline ZnO, where we set no bar as measured slopes disagree, HSE06's diffusivity at 300 °C was about 85 times two measured ones, which traps may lower. Models of films' anneals and transistors' drift that were built on like calculations have missed their tests against measurements.", "cell": {"atoms": "In36 Ga24 Zn12 O102", "side_Å": 12.98, "film's_density_g/cm³": 6.15}, "site": "cell 5, site 110, an O that was chosen at random, apart from its cell's others", "charges": [{"charge": "+1", "start": {"hydrogen_is": "a hydroxyl", "hydrogen": [{"nearest_O_Å": 0.974, "next_O_Å": 2.04, "between_those_O_Å": 2.66, "nearest_O's_metals": "Ga at 2.04 Å (5 O), Zn at 2.19 Å (5 O), In at 2.21 Å (7 O)", "Bader_charge_e": 0.59}]}, "search": "18 relaxations at neighbouring places, 32 NEBs and 31 saddles", "hops": [{"hop": "the proton moves to another O", "saddles_on_the_way": 1, "H_moves_Å": [1.09], "film's_change": {"furthest_move": "O by 0.33 Å"}, "saddle": {"its_unstable_mode_moves_most": "H", "hydrogen": [{"nearest_O_Å": 1.23, "next_O_Å": 1.23, "between_those_O_Å": 2.4, "nearest_O's_metals": "Ga at 1.97 Å (5 O), Zn at 2.07 Å (5 O), In at 2.19 Å (7 O)", "Bader_charge_e": 0.59}], "atoms_within_3.5_Å_of_the_moving_H_xyz": "H 0.00 0.00 0.00; O 0.69 0.48 0.90; O -0.37 -0.90 -0.76; In 1.39 -1.59 0.64; Ga -0.35 0.26 2.56; Zn 1.48 2.27 0.23; In -2.01 -1.85 0.36; O -2.02 -0.32 1.89; O -0.39 2.89 -0.18; In 1.30 -0.30 -2.61; O 2.50 1.03 -1.50; In -1.38 2.09 -1.87; O 0.90 -1.51 2.74; O 2.30 -1.90 -1.42; O -0.28 -3.12 1.14; O -0.03 1.26 -3.20", "imaginary_wavenumber_cm⁻¹": 1078}, "end": {"hydrogen_is": "a hydroxyl", "hydrogen": [{"nearest_O_Å": 0.986, "next_O_Å": 1.84, "between_those_O_Å": 2.64, "nearest_O's_metals": "In at 2.21 Å (6 O), In at 2.42 Å (7 O), Zn at 2.46 Å (6 O)", "Bader_charge_e": 0.59}]}, "end_over_the_start_eV": {"r²SCAN": 0.19, "HSE06": 0.21, "DD-PBE0": 0.21, "HISS": 0.24, "HSE06, relaxed": 0.2}, "barrier_eV": {"r²SCAN": 0.4, "HSE06": 0.45, "DD-PBE0": 0.47, "HISS": 0.56, "HSE06, relaxed": 0.45}, "barrier's_range_across_methods": {"eV": 0.16, "percent_of_their_mean": 34}, "zero-point_change_eV": -0.14, "rates": {"100 °C": {"prefactor_THz": 640.0, "log10_of_the_rate_per_second": {"r²SCAN": 9.4, "HSE06": 8.7, "DD-PBE0": 8.5, "HISS": 7.2, "HSE06, relaxed": 8.8}, "range_in_decades": 2.2, "H's_rate_over_D's": 4.4}, "250 °C": {"prefactor_THz": 170.0, "log10_of_the_rate_per_second": {"r²SCAN": 10.3, "HSE06": 9.9, "DD-PBE0": 9.7, "HISS": 8.8, "HSE06, relaxed": 9.9}, "range_in_decades": 1.5, "H's_rate_over_D's": 3.0}, "400 °C": {"prefactor_THz": 86.0, "log10_of_the_rate_per_second": {"r²SCAN": 10.9, "HSE06": 10.6, "DD-PBE0": 10.4, "HISS": 9.7, "HSE06, relaxed": 10.6}, "range_in_decades": 1.2, "H's_rate_over_D's": 2.4}}}, {"hop": "the proton moves to another O", "saddles_on_the_way": 2, "at_the_highest": "a rearrangement on the way", "H_moves_Å": [2.53], "film's_change": {"furthest_move": "O by 0.50 Å", "bonds_broken": "1 Zn–O", "bonds_made": "1 In–O"}, "saddle": {"its_unstable_mode_moves_most": "O", "hydrogen": [{"nearest_O_Å": 0.995, "next_O_Å": 1.78, "between_those_O_Å": 2.76, "nearest_O's_metals": "Ga at 2.06 Å (5 O), In at 2.16 Å (6 O), Zn at 2.30 Å (6 O)", "Bader_charge_e": 0.59}], "moving_O's_metals": "Zn at 1.91 Å (4 O), In at 2.14 Å (7 O), Ga at 2.23 Å (5 O)", "atoms_within_3.5_Å_of_the_moving_O_xyz": "O 0.00 0.00 0.00; H 0.76 0.27 -1.59; Zn -0.20 1.85 -0.41; In -0.19 -2.10 -0.32; Ga 1.98 0.05 1.03; O 2.01 -1.59 0.09; Ga -1.84 -0.43 1.80; O 0.93 0.38 2.53; O 1.15 0.20 -2.50; O -0.68 -2.07 1.80; O 2.53 1.58 0.14; O -1.83 1.41 1.90; O -1.80 -1.88 -1.75; O -2.04 2.25 -0.93; O 0.06 3.16 1.03; Zn 2.65 -1.39 -1.79", "imaginary_wavenumber_cm⁻¹": 110}, "end": {"hydrogen_is": "a hydroxyl", "hydrogen": [{"nearest_O_Å": 0.969, "next_O_Å": 2.3, "between_those_O_Å": 3.19, "nearest_O's_metals": "Ga at 2.13 Å (5 O), In at 2.18 Å (6 O), Zn at 2.25 Å (6 O)", "Bader_charge_e": 0.55}]}, "end_over_the_start_eV": {"r²SCAN": 0.45, "HSE06": 0.53, "DD-PBE0": 0.53, "HISS": 0.55, "HSE06, relaxed": 0.52}, "barrier_eV": {"r²SCAN": 0.84, "HSE06": 0.85, "DD-PBE0": 0.86, "HISS": 0.88, "HSE06, relaxed": 0.84}, "barrier's_range_across_methods": {"eV": 0.04, "percent_of_their_mean": 5}, "zero-point_change_eV": -0.02, "rates": {"100 °C": {"prefactor_THz": 7.9, "log10_of_the_rate_per_second": {"r²SCAN": 1.6, "HSE06": 1.4, "DD-PBE0": 1.3, "HISS": 1.0, "HSE06, relaxed": 1.5}, "range_in_decades": 0.6, "H's_rate_over_D's": 1.1}, "250 °C": {"prefactor_THz": 7.1, "log10_of_the_rate_per_second": {"r²SCAN": 4.8, "HSE06": 4.7, "DD-PBE0": 4.6, "HISS": 4.4, "HSE06, relaxed": 4.7}, "range_in_decades": 0.4, "H's_rate_over_D's": 1.1}, "400 °C": {"prefactor_THz": 6.6, "log10_of_the_rate_per_second": {"r²SCAN": 6.6, "HSE06": 6.5, "DD-PBE0": 6.4, "HISS": 6.2, "HSE06, relaxed": 6.5}, "range_in_decades": 0.3, "H's_rate_over_D's": 1.1}}}, {"hop": "the proton moves to another O", "saddles_on_the_way": 2, "at_the_highest": "H turns on its O", "H_moves_Å": [3.34], "film's_change": {"furthest_move": "O by 0.43 Å"}, "saddle": {"its_unstable_mode_moves_most": "H", "hydrogen": [{"nearest_O_Å": 0.965, "next_O_Å": 2.29, "between_those_O_Å": 2.99, "nearest_O's_metals": "Ga at 1.89 Å (4 O), In at 2.22 Å (5 O)", "Bader_charge_e": 0.56}], "atoms_within_3.5_Å_of_the_moving_H_xyz": "H 0.00 0.00 0.00; O -0.88 0.26 -0.29; Zn 1.86 -0.77 -0.17; Ga -1.60 0.55 1.44; O 0.72 -2.06 0.71; O 1.30 1.13 1.52; O 1.85 0.82 -1.38; O -0.69 -0.50 2.62; In -1.67 -0.60 -2.17; In 0.41 2.05 -2.13; Ga -0.48 -2.33 2.19; O -1.39 2.32 1.86; O -1.41 1.32 -2.91", "imaginary_wavenumber_cm⁻¹": 469}, "end": {"hydrogen_is": "a hydroxyl", "hydrogen": [{"nearest_O_Å": 0.975, "next_O_Å": 2.36, "between_those_O_Å": 2.95, "nearest_O's_metals": "Ga at 1.93 Å (4 O), Zn at 2.16 Å (4 O), In at 2.31 Å (5 O)", "Bader_charge_e": 0.58}]}, "end_over_the_start_eV": {"r²SCAN": 0.54, "HSE06": 0.58, "DD-PBE0": 0.59, "HISS": 0.62}, "barrier_eV": {"r²SCAN": 0.85, "HSE06": 0.9, "DD-PBE0": 0.9, "HISS": 0.93, "HSE06, relaxed": 0.89}, "barrier's_range_across_methods": {"eV": 0.08, "percent_of_their_mean": 9}, "zero-point_change_eV": -0.03, "rates": {"100 °C": {"prefactor_THz": 21.0, "log10_of_the_rate_per_second": {"r²SCAN": 1.9, "HSE06": 1.2, "DD-PBE0": 1.2, "HISS": 0.8, "HSE06, relaxed": 1.3}, "range_in_decades": 1.1, "H's_rate_over_D's": 1.6}, "250 °C": {"prefactor_THz": 19.0, "log10_of_the_rate_per_second": {"r²SCAN": 5.1, "HSE06": 4.6, "DD-PBE0": 4.6, "HISS": 4.4, "HSE06, relaxed": 4.7}, "range_in_decades": 0.8, "H's_rate_over_D's": 1.5}, "400 °C": {"prefactor_THz": 18.0, "log10_of_the_rate_per_second": {"r²SCAN": 6.9, "HSE06": 6.5, "DD-PBE0": 6.5, "HISS": 6.3, "HSE06, relaxed": 6.6}, "range_in_decades": 0.6, "H's_rate_over_D's": 1.4}}, "notes": ["At the end, relaxing in HSE06 led to another structure, with a move of 0.5 Å, so that has no value."]}]}, {"charge": "−1", "start": {"hydrogen_is": "H on metal", "hydrogen": [{"nearest_O_Å": 2.209, "its_metals": "In at 1.78 Å (5 O), In at 2.17 Å (5 O)", "Bader_charge_e": -0.4}]}, "search": "22 relaxations at neighbouring places, 11 NEBs and 17 saddles", "ionising": "It can give electrons to the conduction band, as it becomes a hydroxyl. In r²SCAN the lowest such way found has its top 0.33 eV over the start. That is only an upper bound, and has no rate, since the band lies well over its true edge at this k-point. That way is lower than any hop that was found at this charge, so in r²SCAN it would probably ionise first.", "hops": [{"hop": "H moves among the metals", "saddles_on_the_way": 2, "H_moves_Å": [2.92], "film's_change": {"furthest_move": "O by 0.62 Å", "move_over_0.5_Å": "2 O", "bonds_broken": "2 In–O and 1 Ga–O", "bonds_made": "3 In–O and 1 Zn–O"}, "saddle": {"its_unstable_mode_moves_most": "H", "hydrogen": [{"nearest_O_Å": 2.275, "its_metals": "In at 1.86 Å (5 O), Zn at 1.97 Å (4 O), In at 2.29 Å (4 O)", "Bader_charge_e": -0.43}], "atoms_within_3.5_Å_of_the_moving_H_xyz": "H 0.00 0.00 0.00; In -1.84 -0.26 -0.18; Zn 0.60 0.12 1.87; O -1.28 0.68 1.75; O -0.72 -1.09 -1.88; In 0.07 2.27 -0.27; O 1.72 1.41 0.71; O 1.94 -1.43 -0.07; Ga 2.46 0.30 -0.63; O -1.81 1.66 -1.07; In 0.56 -2.63 -1.07; O 1.68 0.84 -2.29; O 0.37 -1.62 2.76", "imaginary_wavenumber_cm⁻¹": 254}, "end": {"hydrogen_is": "H on metal", "hydrogen": [{"nearest_O_Å": 2.286, "its_metals": "In at 1.77 Å (5 O), Ga at 2.11 Å (4 O)", "Bader_charge_e": -0.39}]}, "end_over_the_start_eV": {"r²SCAN": 0.48, "HSE06": 0.56, "DD-PBE0": 0.57, "HISS": 0.71, "HSE06, relaxed": 0.56}, "barrier_eV": {"r²SCAN": 0.72, "HSE06": 0.79, "DD-PBE0": 0.81, "HISS": 0.93, "HSE06, relaxed": 0.79}, "barrier's_range_across_methods": {"eV": 0.21, "percent_of_their_mean": 26}, "zero-point_change_eV": -0.04, "rates": {"100 °C": {"prefactor_THz": 17.0, "log10_of_the_rate_per_second": {"r²SCAN": 3.5, "HSE06": 2.5, "DD-PBE0": 2.3, "HISS": 0.6, "HSE06, relaxed": 2.5}, "range_in_decades": 2.8, "H's_rate_over_D's": 1.2}, "250 °C": {"prefactor_THz": 15.0, "log10_of_the_rate_per_second": {"r²SCAN": 6.2, "HSE06": 5.5, "DD-PBE0": 5.4, "HISS": 4.2, "HSE06, relaxed": 5.5}, "range_in_decades": 2.0, "H's_rate_over_D's": 1.2}, "400 °C": {"prefactor_THz": 14.0, "log10_of_the_rate_per_second": {"r²SCAN": 7.7, "HSE06": 7.2, "DD-PBE0": 7.1, "HISS": 6.2, "HSE06, relaxed": 7.2}, "range_in_decades": 1.6, "H's_rate_over_D's": 1.2}}}, {"hop": "H moves among the metals", "saddles_on_the_way": 2, "H_moves_Å": [3.94], "film's_change": {"furthest_move": "O by 0.66 Å", "move_over_0.5_Å": "5 O", "bonds_broken": "2 In–O and 2 Ga–O", "bonds_made": "4 In–O, 1 Ga–O and 1 Zn–O"}, "saddle": {"its_unstable_mode_moves_most": "H", "hydrogen": [{"nearest_O_Å": 1.956, "its_metals": "In at 1.66 Å (4 O), In at 2.02 Å (6 O)", "Bader_charge_e": -0.3}], "atoms_within_3.5_Å_of_the_moving_H_xyz": "H 0.00 0.00 0.00; In 0.48 0.79 -1.38; O -1.74 -0.60 0.67; In 0.11 -0.69 1.90; O 1.52 -1.56 0.48; O 1.59 2.01 0.00; Zn -1.88 -1.86 -0.77; O -1.32 -0.61 -2.37; O -0.11 1.29 2.54; Zn 2.78 0.49 0.64; O -1.09 2.15 -1.85; Zn 0.51 2.93 1.63; O 3.22 0.01 -1.32", "imaginary_wavenumber_cm⁻¹": 197}, "end": {"hydrogen_is": "H on metal", "hydrogen": [{"nearest_O_Å": 2.353, "its_metals": "In at 1.90 Å (6 O), In at 2.02 Å (6 O)", "Bader_charge_e": -0.44}]}, "end_over_the_start_eV": {"r²SCAN": 0.01, "HSE06": -0.04, "DD-PBE0": -0.06, "HISS": -0.12, "HSE06, relaxed": -0.05}, "barrier_eV": {"r²SCAN": 1.0, "HSE06": 0.88, "DD-PBE0": 0.88, "HISS": 0.85, "HSE06, relaxed": 0.88}, "barrier's_range_across_methods": {"eV": 0.15, "percent_of_their_mean": 17}, "zero-point_change_eV": 0.02, "rates": {"100 °C": {"prefactor_THz": 7.9, "log10_of_the_rate_per_second": {"r²SCAN": -0.6, "HSE06": 1.0, "DD-PBE0": 1.0, "HISS": 1.4, "HSE06, relaxed": 1.0}, "range_in_decades": 2.0, "H's_rate_over_D's": 1.0}, "250 °C": {"prefactor_THz": 11.0, "log10_of_the_rate_per_second": {"r²SCAN": 3.4, "HSE06": 4.5, "DD-PBE0": 4.6, "HISS": 4.9, "HSE06, relaxed": 4.6}, "range_in_decades": 1.4, "H's_rate_over_D's": 1.1}, "400 °C": {"prefactor_THz": 13.0, "log10_of_the_rate_per_second": {"r²SCAN": 5.6, "HSE06": 6.5, "DD-PBE0": 6.5, "HISS": 6.8, "HSE06, relaxed": 6.5}, "range_in_decades": 1.1, "H's_rate_over_D's": 1.1}}}]}], "note_on_the_runs": "A run of rough relaxations has up to four, with the time of all and the steps of the longest.", "run_times": ["rough r²SCAN relaxations of a search, in our DFT code, 11 runs (175 atoms): 179 to 665 s each on 4 vCPUs (AMD EPYC).", "rough r²SCAN bands, with their saddles and descents, in our DFT code, 30 runs (175 atoms): 364 to 4,348 s each on 8 vCPUs (AMD EPYC, Intel Xeon).", "rough r²SCAN bands, with their saddles and descents, in our DFT code, 13 runs (175 atoms): 263 to 2,464 s each on 4 vCPUs (AMD EPYC, Intel Xeon).", "r²SCAN saddle search and single point, in our DFT code, 6 runs (175 atoms): 191 to 1,467 s each on 8 vCPUs (AMD EPYC, Intel Xeon).", "single points in HSE06, DD-PBE0, HISS, with the search for lower states, in our DFT code, 10 runs (175 atoms): 631 to 1,798 s each on 16 vCPUs (AMD EPYC, Intel Xeon).", "HSE06 saddle search and single point, in our DFT code, 5 runs (175 atoms): 724 to 1,680 s each on 16 vCPUs (AMD EPYC, Intel Xeon).", "r²SCAN relaxation and single point, in our DFT code, 5 runs (175 atoms): 183 to 883 s each on 8 vCPUs (AMD EPYC, Intel Xeon).", "HSE06 relaxation and single point, in our DFT code, 5 runs (175 atoms): 421 to 1,155 s each on 16 vCPUs (AMD EPYC, Intel Xeon).", "the whole cell's rough r²SCAN force constants, by finite differences, in our DFT code, 7 runs (175 atoms): 14,170 to 25,228 s each on 4 vCPUs (AMD EPYC, Intel Xeon)."]}